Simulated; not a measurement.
{"series": "The ions of HfCpBrₙ, in the gas", "what_changes": "the number of Br ligands, n", "about": "These values are gathered from the members' own records, and the series may have further members that aren't given here. A pair of members is compared in the methods that have both. The methods disagree on it if two put it in opposite orders, each by more than any stated margin, and it's otherwise too close to tell if one is within that margin. Signs are counted likewise. A percentage is null where the mean size is within the margin. Agreement between methods doesn't show that they're right.", "quantities": [{"quantity": "the vertical ionisation energy, in eV", "methods_and_checks": ["Single points in PySCF, in a triple-zeta basis with diffuse functions (quadruple zeta for CCSD(T)), on ωB97X-D3(BJ) structures, with a shared spin–orbit shift and, unless the value is vertical, zero-point energy. A member may never have been made. The check that follows covers only the members that are marked as within it. On 24 measured vertical ionisation energies of transition metals' compounds (d⁰ and d¹⁰ halides and oxides, metallocenes and two carbonyls), ωB97M-V is off by a mean of 0.22 eV (2.3%), which passes the limit of 5% that was set beforehand, as do its trends."], "members": [{"member": "HfCp", "note": "In ωB97M-V, HfCp⁺ at the neutral's structure is a mixture of spins (⟨S²⟩ is 0.57, against 0.00 for a pure singlet), and no energy is corrected for that. In the reference determinant of CCSD(T), HfCp is a mixture of spins (⟨S²⟩ is 0.97, against 0.75 for a pure doublet), which makes CCSD(T) and B2GP-PLYP-D3(BJ) less sure.", "ωB97M-V": 6.02, "PBE0-D3(BJ)": 5.97, "r²SCAN-D4": 5.97, "B2GP-PLYP-D3(BJ)": 5.98, "CCSD(T)": 6.2}, {"member": "HfCpBr", "note": "The methods disagree on the spin of HfCpBr: the triplet is lower in r²SCAN-D4, by up to 0.04 eV. The relaxed HfCpBr is taken as the singlet in every method. In ωB97M-V, HfCpBr is a mixture of spins (⟨S²⟩ is 0.48, against 0.00 for a pure singlet), and no energy is corrected for that.", "ωB97M-V": 6.75, "PBE0-D3(BJ)": 6.68, "r²SCAN-D4": 6.79, "B2GP-PLYP-D3(BJ)": 6.59, "CCSD(T)": 6.69}, {"member": "HfCpBr2", "ωB97M-V": 6.77, "PBE0-D3(BJ)": 6.76, "r²SCAN-D4": 6.84, "B2GP-PLYP-D3(BJ)": 6.7, "CCSD(T)": 6.76}, {"member": "HfCpBr3", "ωB97M-V": 9.6, "PBE0-D3(BJ)": 9.23, "r²SCAN-D4": 9.03, "B2GP-PLYP-D3(BJ)": 9.49}], "agreement": {"margin": 0.05, "all methods": {"on_each_member's_sign": {"agree": 4, "disagree": 0}, "on_each_pair's_order": {"agree": 5, "disagree": 0, "too_close_to_tell": 1}}, "PBE0-D3(BJ) against ωB97M-V": {"on_each_member's_sign": {"agree": 4, "disagree": 0}, "on_each_pair's_order": {"agree": 5, "disagree": 0, "too_close_to_tell": 1}, "mean_difference": -0.125, "mean_absolute_difference_as_percent_of_the_mean_size": 1.7, "mean_absolute_difference_in_changes_between_members_as_percent_of_their_mean_size": 10.2}, "r²SCAN-D4 against ωB97M-V": {"on_each_member's_sign": {"agree": 4, "disagree": 0}, "on_each_pair's_order": {"agree": 5, "disagree": 0, "too_close_to_tell": 1}, "mean_difference": -0.127, "mean_absolute_difference_as_percent_of_the_mean_size": 2.5, "mean_absolute_difference_in_changes_between_members_as_percent_of_their_mean_size": 18.7}, "B2GP-PLYP-D3(BJ) against ωB97M-V": {"on_each_member's_sign": {"agree": 4, "disagree": 0}, "on_each_pair's_order": {"agree": 5, "disagree": 0, "too_close_to_tell": 1}, "mean_difference": -0.095, "mean_absolute_difference_as_percent_of_the_mean_size": 1.3, "mean_absolute_difference_in_changes_between_members_as_percent_of_their_mean_size": 3.7}, "CCSD(T) against ωB97M-V": {"on_each_member's_sign": {"agree": 3, "disagree": 0}, "on_each_pair's_order": {"agree": 2, "disagree": 0, "too_close_to_tell": 1}, "mean_difference": 0.0367, "mean_absolute_difference_as_percent_of_the_mean_size": 1.3, "mean_absolute_difference_in_changes_between_members_as_percent_of_their_mean_size": 32.0}}}, {"quantity": "the adiabatic ionisation energy, in eV", "methods_and_checks": ["Single points in PySCF, in a triple-zeta basis with diffuse functions (quadruple zeta for CCSD(T)), on ωB97X-D3(BJ) structures, with a shared spin–orbit shift and, unless the value is vertical, zero-point energy. A member may never have been made. Each ion has the lowest form that any start reached. Other isomers weren't searched for, and may lie lower. The check that follows covers only the members that are marked as within it. On 23 measured adiabatic ionisation energies of transition metals' compounds (small oxides, carbonyls, Cp compounds and three monofluorides), ωB97M-V is off by a mean of 0.22 eV (2.9%), which passes the limit of 5% that was set beforehand, as do its trends."], "members": [{"member": "HfCp", "note": "The methods disagree on the spin of HfCp⁺: the triplet is lower in PBE0-D3(BJ) and r²SCAN-D4, by up to 0.08 eV. The relaxed HfCp⁺ is taken as the singlet in every method. In the reference determinant of CCSD(T), HfCp is a mixture of spins (⟨S²⟩ is 0.97, against 0.75 for a pure doublet), which makes CCSD(T) and B2GP-PLYP-D3(BJ) less sure. Its own record has more doubts.", "ωB97M-V": 5.97, "PBE0-D3(BJ)": 5.9, "r²SCAN-D4": 5.9, "B2GP-PLYP-D3(BJ)": 5.93, "CCSD(T)": 6.16}, {"member": "HfCpBr", "note": "The methods disagree on the spin of HfCpBr: the triplet is lower in r²SCAN-D4, by up to 0.04 eV. The relaxed HfCpBr is taken as the singlet in every method. In ωB97M-V, HfCpBr is a mixture of spins (⟨S²⟩ is 0.48, against 0.00 for a pure singlet), and no energy is corrected for that.", "ωB97M-V": 6.53, "PBE0-D3(BJ)": 6.39, "r²SCAN-D4": 6.4, "B2GP-PLYP-D3(BJ)": 6.41, "CCSD(T)": 6.52}, {"member": "HfCpBr2", "ωB97M-V": 6.69, "PBE0-D3(BJ)": 6.67, "r²SCAN-D4": 6.75, "B2GP-PLYP-D3(BJ)": 6.64, "CCSD(T)": 6.71}, {"member": "HfCpBr3", "ωB97M-V": 9.23, "PBE0-D3(BJ)": 9.02, "r²SCAN-D4": 8.88, "B2GP-PLYP-D3(BJ)": 9.18}], "agreement": {"margin": 0.05, "all methods": {"on_each_member's_sign": {"agree": 4, "disagree": 0}, "on_each_pair's_order": {"agree": 6, "disagree": 0}}, "PBE0-D3(BJ) against ωB97M-V": {"on_each_member's_sign": {"agree": 4, "disagree": 0}, "on_each_pair's_order": {"agree": 6, "disagree": 0}, "mean_difference": -0.11, "mean_absolute_difference_as_percent_of_the_mean_size": 1.5, "mean_absolute_difference_in_changes_between_members_as_percent_of_their_mean_size": 6.4}, "r²SCAN-D4 against ωB97M-V": {"on_each_member's_sign": {"agree": 4, "disagree": 0}, "on_each_pair's_order": {"agree": 6, "disagree": 0}, "mean_difference": -0.122, "mean_absolute_difference_as_percent_of_the_mean_size": 2.1, "mean_absolute_difference_in_changes_between_members_as_percent_of_their_mean_size": 13.0}, "B2GP-PLYP-D3(BJ) against ωB97M-V": {"on_each_member's_sign": {"agree": 4, "disagree": 0}, "on_each_pair's_order": {"agree": 6, "disagree": 0}, "mean_difference": -0.065, "mean_absolute_difference_as_percent_of_the_mean_size": 0.9, "mean_absolute_difference_in_changes_between_members_as_percent_of_their_mean_size": 2.4}, "CCSD(T) against ωB97M-V": {"on_each_member's_sign": {"agree": 3, "disagree": 0}, "on_each_pair's_order": {"agree": 3, "disagree": 0}, "mean_difference": 0.0667, "mean_absolute_difference_as_percent_of_the_mean_size": 1.1, "mean_absolute_difference_in_changes_between_members_as_percent_of_their_mean_size": 27.8}}}, {"quantity": "the adiabatic electron affinity, in eV", "methods_and_checks": ["Single points in PySCF, in a triple-zeta basis with diffuse functions (quadruple zeta for CCSD(T)), on ωB97X-D3(BJ) structures, with a shared spin–orbit shift and, unless the value is vertical, zero-point energy. A member may never have been made. Each ion has the lowest form that any start reached. Other isomers weren't searched for, and may lie lower. The check that follows covers only the members that are marked as within it. On 36 measured adiabatic electron affinities of transition metals' compounds (mostly oxides and carbonyls, with only two halides), ωB97M-V is off by a mean of 0.20 eV (9.8%), which passes the limit of 12% that was set beforehand, as do its trends."], "members": [{"member": "HfCp", "note": "HfCp⁻ holds its electron so weakly that more diffuse functions might bind it markedly more. In the reference determinant of CCSD(T), HfCp is a mixture of spins (⟨S²⟩ is 0.97, against 0.75 for a pure doublet), which makes CCSD(T) and B2GP-PLYP-D3(BJ) less sure. Its own record has more doubts.", "ωB97M-V": 0.23, "PBE0-D3(BJ)": 0.49, "r²SCAN-D4": 0.54, "B2GP-PLYP-D3(BJ)": 0.29, "CCSD(T)": 0.39}, {"member": "HfCpBr", "note": "The methods disagree on the spin of HfCpBr: the triplet is lower in r²SCAN-D4, by up to 0.04 eV. The relaxed HfCpBr is taken as the singlet in every method. In ωB97M-V, HfCpBr is a mixture of spins (⟨S²⟩ is 0.48, against 0.00 for a pure singlet), and no energy is corrected for that.", "ωB97M-V": 0.66, "PBE0-D3(BJ)": 0.67, "r²SCAN-D4": 0.72, "B2GP-PLYP-D3(BJ)": 0.76, "CCSD(T)": 0.84}, {"member": "HfCpBr2", "note": "The methods disagree on the spin of HfCpBr2⁻: the triplet is lower in PBE0-D3(BJ) and r²SCAN-D4, by up to 0.10 eV. The relaxed HfCpBr2⁻ is taken as the singlet in every method.", "ωB97M-V": 0.82, "PBE0-D3(BJ)": 0.77, "r²SCAN-D4": 0.75, "B2GP-PLYP-D3(BJ)": 0.86, "CCSD(T)": 0.94}, {"member": "HfCpBr3", "ωB97M-V": 0.99, "PBE0-D3(BJ)": 0.95, "r²SCAN-D4": 0.94, "B2GP-PLYP-D3(BJ)": 0.84}], "agreement": {"margin": 0.05, "all methods": {"on_each_member's_sign": {"agree": 4, "disagree": 0}, "on_each_pair's_order": {"agree": 4, "disagree": 0, "too_close_to_tell": 2}}, "PBE0-D3(BJ) against ωB97M-V": {"on_each_member's_sign": {"agree": 4, "disagree": 0}, "on_each_pair's_order": {"agree": 6, "disagree": 0}, "mean_difference": 0.045, "mean_absolute_difference_as_percent_of_the_mean_size": 13.3, "mean_absolute_difference_in_changes_between_members_as_percent_of_their_mean_size": 40.2}, "r²SCAN-D4 against ωB97M-V": {"on_each_member's_sign": {"agree": 4, "disagree": 0}, "on_each_pair's_order": {"agree": 5, "disagree": 0, "too_close_to_tell": 1}, "mean_difference": 0.0625, "mean_absolute_difference_as_percent_of_the_mean_size": 18.1, "mean_absolute_difference_in_changes_between_members_as_percent_of_their_mean_size": 51.2}, "B2GP-PLYP-D3(BJ) against ωB97M-V": {"on_each_member's_sign": {"agree": 4, "disagree": 0}, "on_each_pair's_order": {"agree": 5, "disagree": 0, "too_close_to_tell": 1}, "mean_difference": 0.0125, "mean_absolute_difference_as_percent_of_the_mean_size": 13.0, "mean_absolute_difference_in_changes_between_members_as_percent_of_their_mean_size": 31.6}, "CCSD(T) against ωB97M-V": {"on_each_member's_sign": {"agree": 3, "disagree": 0}, "on_each_pair's_order": {"agree": 3, "disagree": 0}, "mean_difference": 0.153, "mean_absolute_difference_as_percent_of_the_mean_size": 26.9, "mean_absolute_difference_in_changes_between_members_as_percent_of_their_mean_size": 10.2}}}, {"quantity": "the peak of the total cross section for ionisation by electrons, in Å²", "methods_and_checks": ["The binary-encounter-Bethe (BEB) model, on PySCF's Hartree–Fock orbitals with its threshold moved to DFT's ionisation energy, or on G₀W₀'s levels from ωB97X-D3(BJ). Both have core potentials beyond Ne. On 1 measured peak cross section of a transition metal's compound, BEB on Hartree–Fock's levels is off by 0.30 Å² (2.0%), but that is too few to judge."], "members": [{"member": "HfCp", "note": "In the reference determinant of CCSD(T), HfCp is a mixture of spins (⟨S²⟩ is 0.97, against 0.75 for a pure doublet), which makes CCSD(T) and B2GP-PLYP-D3(BJ) less sure.", "BEB on Hartree–Fock's levels": 17.2, "BEB on G₀W₀'s levels": 18.9}, {"member": "HfCpBr", "note": "The methods disagree on the spin of HfCpBr: the triplet is lower in r²SCAN-D4, by up to 0.04 eV. The relaxed HfCpBr is taken as the singlet in every method. In ωB97M-V, HfCpBr is a mixture of spins (⟨S²⟩ is 0.48, against 0.00 for a pure singlet), and no energy is corrected for that.", "BEB on Hartree–Fock's levels": 19.8, "BEB on G₀W₀'s levels": 22.0}, {"member": "HfCpBr2", "BEB on Hartree–Fock's levels": 22.4, "BEB on G₀W₀'s levels": 25.2}, {"member": "HfCpBr3", "BEB on Hartree–Fock's levels": 25.2, "BEB on G₀W₀'s levels": 28.6}], "agreement": {"BEB on G₀W₀'s levels against BEB on Hartree–Fock's levels": {"on_each_member's_sign": {"agree": 4, "disagree": 0}, "on_each_pair's_order": {"agree": 6, "disagree": 0}, "mean_difference": 2.53, "mean_absolute_difference_as_percent_of_the_mean_size": 11.9, "mean_absolute_difference_in_changes_between_members_as_percent_of_their_mean_size": 21.4}}}, {"quantity": "the mean static electronic polarisability, in Å³", "methods_and_checks": ["ωB97M-V without its VV10 term, in PySCF, with all electrons in x2c-TZVPPall and diffuse functions. The polarisability is the electronic part alone, from the dipole in small static fields. The check that follows covers only the members that are marked as within it. On 16 measured polarisabilities (of hydrides, halides, three metallocenes and OsO4), ωB97M-V is off by a mean of 0.31 Å³ (3.6%), which passes the limit of 6% that was set beforehand, as do its trends."], "members": [{"member": "HfCp", "note": "In the reference determinant of CCSD(T), HfCp is a mixture of spins (⟨S²⟩ is 0.97, against 0.75 for a pure doublet), which makes CCSD(T) and B2GP-PLYP-D3(BJ) less sure.", "ωB97M-V": 20.7}, {"member": "HfCpBr", "note": "The methods disagree on the spin of HfCpBr: the triplet is lower in r²SCAN-D4, by up to 0.04 eV. The relaxed HfCpBr is taken as the singlet in every method. In ωB97M-V, HfCpBr is a mixture of spins (⟨S²⟩ is 0.48, against 0.00 for a pure singlet), and no energy is corrected for that.", "ωB97M-V": 18.6}, {"member": "HfCpBr2", "ωB97M-V": 19.9}, {"member": "HfCpBr3", "ωB97M-V": 22.6}]}]}